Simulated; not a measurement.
{"formula": "CaY2BiO6", "space_group": "R3", "property": "orbital make-up of the electronic states", "method": {"name": "r²SCAN, with Löwdin's projections of the states", "program": "our DFT code", "known_error": "In our tests on 61 crystals, our DFT code and VASP agreed within 0.05 eV on a centre and 1 point on a share nine times in ten, but another choice of orbitals often changes a share by 10 to 60% of itself, and typically moves a centre by 0.1 eV, or by 0.3 for an early metal's d and 0.7 for a metal's p."}, "notes": ["Our DFT code projects the states on free atoms' orbitals, made orthogonal by Löwdin's method, and our own script averages over energy, so counts and shares are approximate.", "A shell's centre is the mean energy of the middle 80% of its filled states, over all its element's atoms, and its marks are the means around their 10% and 90% points. Its count includes its share of the bonds, so a formally empty shell has one too.", "What a shell has below the lowest energy that is counted, as in the 2s bands of N, O and F, is left out, so its count can be short.", "Energies are from the valence-band top, and states are counted down to −12 eV, or −17 for Bi 6s. A shell may have gaps between its marks, so its centre is a mean and needn't be a level. Weight in a distant band can pull a mark far out, and the centre too.", "The shares of the highest filled and the lowest empty state are means over any states that are degenerate with them. Those within 0.3 eV can differ, since a flatter band nearby can outweigh that state.", "The rest of the states lies in shells that aren't named, such as most elements' outer s, or in no orbital, as between the atoms. Most metals' empty p shells aren't projected on, so their neighbours' counts and shares take in part of that weight.", "The empty d shell of Ca is projected on for the shares, and not for the counts.", "The d shells of Ca and Y are wide enough to take in part of the neighbours' states, so their weight in the filled states can be too high.", "These states are calculated without spin–orbit coupling, which would split Bi 6p.", "The remaining notes are on the crystal's structure and ground state.", "r²SCAN can choose the wrong magnetic order, or give one to a crystal that really has none."], "caution": "The crystal's structure or ground state is in some doubt; see the notes after the results.", "values": {"filled_shells": {"Y 4d": {"electrons_per_atom": 1.2, "centre_eV": -3.13, "lower_mark_eV": -4.7, "upper_mark_eV": -1.9}, "Bi 6s": {"electrons_per_atom": 1.5, "centre_eV": -8.59, "lower_mark_eV": -9.7, "upper_mark_eV": -0.4}, "Bi 6p": {"electrons_per_atom": 1.2, "centre_eV": -4.26, "lower_mark_eV": -4.7, "upper_mark_eV": -3.0}, "O 2p": {"electrons_per_atom": 5.0, "centre_eV": -2.51, "lower_mark_eV": -4.2, "upper_mark_eV": -1.5}}, "shares_within_0.3_eV_of_the_valence_band_top_percent": {"O 2p": 66, "Bi 6s": 22, "Y 4d": 4, "Ca 3d": 2, "Bi 6p": 1, "the rest": 5}, "shares_within_0.3_eV_of_the_conduction_band_bottom_percent": {"O 2p": 64, "Bi 6s": 23, "Y 4d": 6, "Ca 3d": 2, "Bi 6p": 1, "the rest": 5}, "shares_of_the_highest_filled_state_percent": {"O 2p": 67, "Bi 6s": 22, "Y 4d": 4, "Ca 3d": 2, "Bi 6p": 1, "the rest": 4}, "shares_of_the_lowest_empty_state_percent": {"O 2p": 66, "Bi 6s": 18, "Y 4d": 4, "Ca 3d": 1, "Bi 6p": 1, "the rest": 11}}, "structure": {"cell": {"a": 5.832, "c": 15.132}, "sites": [["Ca", "3a", 0, 0, 0], ["Y", "3a", 0, 0, 0.2194], ["Y", "3a", 0, 0, 0.7198], ["Bi", "3a", 0, 0, 0.5071], ["O", "9b", 0.0399, 0.3679, 0.7813], ["O", "9b", 0.0571, 0.6802, 0.2772]], "relaxed_in": "r²SCAN", "starting_structure": "a calculated one from the Alexandria database"}, "ground_state": {"method": "r²SCAN", "program": "our DFT code", "energy_above_hull_meV_per_atom": 79, "magnetic_order": "antiferromagnetic", "kind_of_order_is_decided_in_this_method": false}, "notes_on_the_results": {"notes": ["The remaining notes are on the crystal's structure and ground state.", "The magnetic order is undecided, since the lowest states are too close to rank with confidence.", "The gap depends on the order: in r²SCAN and on the same k-points, another state, with a net moment of 1.0 μB per formula unit, has a gap that is 0.35 eV narrower.", "Where a spin is spread over several atoms, as here, the gap in r²SCAN was typically about half of HSE06's in our tests.", "By the formula's charges, its Bi has a partly filled s shell, so in the real crystal those ions may split into two valences, and have no moments. In our tests the lowest forms of BaBiO₃, SrBiO₃ and BiO₂ had two Bi sites and no moments."]}, "run_times": {"this_property": ["Our DFT code, r²SCAN single point with density of states, 2 runs (20 atoms, 6×6×6 k-mesh, 11×11×11 k-mesh for the density of states, spin-polarised): 3.2 to 3.5 min each on 16 vCPUs (AMD EPYC).", "Of these, the runs added for the analysis of the shells (methods run: r²SCAN) used 55 vCPU-minutes.", "Of these, the runs added for the analysis of the band edges (methods run: r²SCAN) used 52 vCPU-minutes.", "A calculation may also rest on runs that weren't added for it."]}}